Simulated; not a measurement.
{"formula": "Li2AgNiF6", "space_group": "P1", "property": "orbital make-up of the electronic states", "method": {"name": "r²SCAN+U (U = 2.4 eV on Ni), with Löwdin's projections of the states", "program": "our DFT code", "known_error": "In our tests on eleven compounds of Cr to Ni, VASP's U, which acts on other orbitals than our DFT code's, gave the d states 1 to 9 points more of the valence edge, in one made the lowest empty state another band's, and moved the d states' centre up by up to 0.4 eV and the anion's p down by up to 0.6 in the five where those were compared, while another choice of orbitals often changes a share by 10 to 60% of itself."}, "notes": ["Our DFT code projects the states on free atoms' orbitals, made orthogonal by Löwdin's method, and our own script averages over energy, so counts and shares are approximate.", "A shell's centre is the mean energy of the middle 80% of its filled states, over all its element's atoms, and its marks are the means around their 10% and 90% points. Its count includes its share of the bonds, so a formally empty shell has one too.", "What a shell has below the lowest energy that is counted, as in the 2s bands of N, O and F, is left out, so its count can be short.", "Energies are from the valence-band top, and states are counted down to −12 eV. A shell may have gaps between its marks, so its centre is a mean and needn't be a level. Weight in a distant band can pull a mark far out, and the centre too.", "The U lowers the filled states of the shell that it acts on and raises the empty ones, so these figures depend on its size.", "The shares of the highest filled and the lowest empty state are means over any states that are degenerate with them. Those within 0.3 eV can differ, since a flatter band nearby can outweigh that state.", "The rest of the states lies in shells that aren't named, such as most elements' outer s, or in no orbital, as between the atoms. Most metals' empty p shells aren't projected on, so their neighbours' counts and shares take in part of that weight.", "The remaining notes are on the crystal's structure and ground state.", "r²SCAN+U can choose the wrong magnetic order, or give one to a crystal that really has none."], "caution": "The crystal's structure or ground state is in some doubt; see the notes after the results.", "structure": {"cell": {"a": 5.078, "b": 5.272, "c": 5.425, "alpha": 65.27, "beta": 89.72, "gamma": 61.13}, "sites": [["Li", "1a", 0, 0, 0], ["Li", "1a", 0.478, 0.9777, 0.5226], ["Ag", "1a", 0.7149, 0.5459, 0.1436], ["Ni", "1a", 0.208, 0.5513, 0.6262], ["F", "1a", 0.1615, 0.9754, 0.3546], ["F", "1a", 0.2652, 0.1071, 0.8032], ["F", "1a", 0.4375, 0.3913, 0.3718], ["F", "1a", 0.6082, 0.4111, 0.8565], ["F", "1a", 0.8026, 0.7425, 0.3752], ["F", "1a", 0.9498, 0.7339, 0.8617]], "relaxed_in": "r²SCAN+U (U = 2.4 eV on Ni)", "starting_structure": "a calculated one from the Alexandria database"}, "values": {"filled_shells": {"Ag 4d": {"electrons_per_atom": 9.3, "centre_eV": -2.53, "lower_mark_eV": -5.2, "upper_mark_eV": -0.7}, "Ni 3d": {"electrons_per_atom": 8.1, "centre_eV": -2.1, "lower_mark_eV": -5.1, "upper_mark_eV": -0.7}, "F 2p": {"electrons_per_atom": 5.7, "centre_eV": -3.37, "lower_mark_eV": -5.2, "upper_mark_eV": -1.4}}, "shares_within_0.3_eV_of_the_valence_band_top_percent": {"F 2p": 45, "Ag 4d": 39, "Ni 3d": 14, "the rest": 2}, "shares_within_0.3_eV_of_the_conduction_band_bottom_percent": {"Ag 4d": 58, "F 2p": 37, "Ni 3d": 3, "the rest": 2}, "shares_of_the_highest_filled_state_percent": {"F 2p": 48, "Ag 4d": 33, "Ni 3d": 17, "the rest": 2}, "shares_of_the_lowest_empty_state_percent": {"Ag 4d": 63, "F 2p": 34, "the rest": 3}, "other_spins_edge_below_the_valence_band_top_eV": 0.28, "other_spins_edge_above_the_conduction_band_bottom_eV": 3.87, "top_and_bottom_have_opposite_spins": false}, "ground_state": {"method": "r²SCAN+U", "program": "our DFT code", "energy_above_hull_meV_per_atom": 40, "magnetic_order": "ferrimagnetic", "kind_of_order_is_decided_in_this_method": false}, "notes_on_the_results": {"notes": ["The remaining notes are on the crystal's structure and ground state.", "The magnetic order is undecided, since the lowest states are too close to rank with confidence.", "The gap depends on the order: in r²SCAN+U and on the same k-points, another state, with opposed spins and no net moment, has a gap that is 0.23 eV wider.", "The crystal has moments on Ag, which has no U, and in our tests on such compounds the gap in r²SCAN+U was typically a third of HSE06's."]}, "run_times": {"this_property": ["Our DFT code, r²SCAN+U single point with density of states (10 atoms, 294 k-points, 2,184-point k-mesh for the density of states, spin-polarised): 4.0 min on 16 vCPUs (Intel Xeon)."]}}